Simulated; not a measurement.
{"title": "The residual resistivity of Ru2Al3 (Os2Al3 type) with Ru on sites of Al, 3.0 for each 100 of all its sites, which is 5% of its Al sites", "composition, at.%": {"Al": 57.0, "Ru": 43.0}, "the perfect crystal": "Ru2Al3 (Os2Al3 type), I4/mmm (139)", "series": ["The residual resistivity of Ru2Al3 (Os2Al3 type) with Ru on sites of Al", "The residual resistivity of Ru2Al3 (Os2Al3 type) with defects, about 3 for each 100 of all the crystal's sites", "The residual resistivity of aluminides with the other element on sites of Al, about 3 for each 100 of all the crystal's sites"], "method": "The Kubo–Greenwood formula, summed by our own script on the levels and velocities of plane-wave PAW DFT in VASP 6.6.1, in PBEsol, r²SCAN and LDA, all on structures that PBEsol relaxed at 400 eV on 2×2×2 k-points. Each method has one self-consistent run on each cell, on 8 other inequivalent k-points, at 400 eV, with a Gaussian smearing of 0.1 eV and the PBE PAW datasets Al and Ru. The moments are collinear and began parallel, but were free to turn over, and no other magnetic order was tried. Each spin's resistivity is fitted alone, and the two are combined in parallel, as if no spin flipped. PBEsol comes first, since r²SCAN tends to overestimate metals' moments. Since weak moments are easily lost, each run's charge first settled without spin, and moments of 1.2 μB on each Ru then had 20 steps of plain mixing, before Pulay's. The atoms' relaxation had no spin. The perfect crystal was run without spin. A periodic cell conducts perfectly by itself, so each one's conductivity, as a mean over directions, was summed with an added scattering rate η of 0.1 to 0.5 eV (a Lorentzian's half width), and fitted to 1/(ρ + aη) + cη. The result is the cells' mean ρ, and the extrapolation is our own. The atoms are at rest, so it leaves out phonons, as well as grain boundaries, surfaces, spin–orbit coupling and localisation beyond the cell.", "structures found by": "Three supercells of different shapes each had 120 Al and 80 Ru sites. In each, 6 random Al atoms were replaced by Ru. Each cell was shaken and relaxed on the learned potential PET-MAD, and PBEsol then relaxed its atoms and its cell. The disorder is frozen in, and wasn't annealed. We didn't calculate whether the crystal would hold so much, or would hold it in this form, so a real film may instead have other defects, clusters or a second phase.", "our tests": "We compared about 680 of our results with about 3 defects for each 100 sites, in PBEsol, with the dilute limit by another method and program, which they needn't match exactly. In hosts with ample carriers, about 530 defects with no spin gave a median of 0.99 times that limit, with four fifths between 0.78 and 1.22 times, and all between 0.3 and 2.5. Another 70 weak scatterers, whose limit is under 5 µΩ·cm, gave 0.8 to 2.3 times, and 34 that were run with spin 0.2 to 1.9. In semimetals and other hosts with few carriers, 46 gave 0.1 to 3.3 times. That leaves out the cases that we call unresolved and ten whose guests lay in another place, and no larger amount was compared. The functionals share these errors, so their spread is no bound on them.", "lab check": "This method narrowly passed its lab check on crystals. r²SCAN (or PBEsol, for three with moments) was off by a factor of 1.32 on average, where our limit for passing is 1.35, against the measured residual resistivities of 21 crystals with 2 to 26% of vacancies or solutes. It gave 0.6 to 1.3 times the measured value, but 3.5 times for one nitride whose perfect crystal is unstable. It put in the right order all ten pairs that differ only in amount, and whose measured values differ by over 20%. None had interstitials or exchanged atoms, and none was of NiAl, TiN, Ru, Mo, Rh or Ir.", "doubts": ["Its moments began parallel, and its electrons' spins never flip. Unaligned moments or spin–orbit coupling could raise the value. r²SCAN tends to overestimate metals' moments.", "Some of these results are doubtful; see the notes after them."], "results": {"PBEsol": {"the residual resistivity, in µΩ·cm": 117, "the same from each cell alone, µΩ·cm": [160, 69.0, 122], "the same from η of 0.2 to 0.6 eV, µΩ·cm": 125, "the same for each spin alone, along the starting moments and against them, as a mean over the cells with spin, µΩ·cm": [240, 230], "the same for the perfect crystal, which should give zero, µΩ·cm": 1.5, "states at the Fermi level, per eV and atom": 0.4, "the perfect crystal's states there": 0.26, "mean and largest size of an atom's moment, μB": [0.0, 1.2], "each cell's net moment and the sum of its atoms' moments' sizes, μB": [[1.6, 1.7], [0.0, 0.0], [0.2, 1.0]]}, "r²SCAN": {"the residual resistivity, in µΩ·cm": 114, "the same from each cell alone, µΩ·cm": [157, 77.4, 108], "the same from η of 0.2 to 0.6 eV, µΩ·cm": 124, "the same for each spin alone, along the starting moments and against them, as a mean over the cells with spin, µΩ·cm": [210, 250], "the same for the perfect crystal, which should give zero, µΩ·cm": 1.3, "states at the Fermi level, per eV and atom": 0.33, "the perfect crystal's states there": 0.24, "mean and largest size of an atom's moment, μB": [0.04, 1.57], "each cell's net moment and the sum of its atoms' moments' sizes, μB": [[5.7, 7.9], [6.1, 6.4], [7.7, 7.8]]}, "LDA": {"the residual resistivity, in µΩ·cm": 117, "the same from each cell alone, µΩ·cm": [159, 67.5, 124], "the same from η of 0.2 to 0.6 eV, µΩ·cm": 124, "the same for each spin alone, along the starting moments and against them, as a mean over the cells with spin, µΩ·cm": [230, 230], "the same for the perfect crystal, which should give zero, µΩ·cm": 1.5, "states at the Fermi level, per eV and atom": 0.4, "the perfect crystal's states there": 0.26, "mean and largest size of an atom's moment, μB": [0.0, 1.04], "each cell's net moment and the sum of its atoms' moments' sizes, μB": [[1.4, 1.4], [0.0, 0.0], [0.1, 0.2]]}}, "the methods' range, as % of their mean": 3, "the resistivity over the number of defects for each 100 of all the sites, µΩ·cm": {"PBEsol": 39, "r²SCAN": 38, "LDA": 39}, "the relaxed cells, in PBEsol": {"density, g/cm³": 7.24, "the perfect crystal's density, g/cm³": 6.97, "swelling over the perfect crystal with as many sites, % by volume (unsure by 0.5 points or more)": 0.1, "the largest principal strain of any cell against the perfect crystal, at equal volumes, % (unsure by up to 2 points)": 1.3, "rms move of the atoms from their sites, Å": 0.05, "shortest and typical distance from an atom of the first element to the nearest of the second, Å": {"Ru–Ru": [2.43, 2.99], "Ru–Al": [2.48, 2.51], "Al–Al": [2.66, 2.7]}}, "the first cell": {"vectors, Å": [[12.272, -6.123, -0.002], [-6.139, -12.252, 0.002], [0.002, 0.001, -14.369]], "atoms, Å": [["Al", 4.63, -16.85, -7.2], ["Al", 4.61, -16.87, -9.98], ["Al", 4.59, -16.83, -4.41], ["Al", -1.54, -13.76, -7.18], ["Al", -1.57, -13.82, -9.95], ["Al", -1.48, -13.77, -4.39], ["Al", 1.54, -13.78, -7.24], ["Al", 1.54, -13.81, -10.0], ["Al", 3.07, -15.34, -14.34], ["Al", 3.0, -15.28, -2.73], ["Al", 3.06, -15.35, -11.59], ["Al", 4.6, -13.8, -7.22], ["Al", 4.57, -13.82, -10.02], ["Al", 4.5, -13.82, -4.38], ["Al", 6.14, -15.32, -14.37], ["Al", 6.12, -15.31, -2.78], ["Al", 6.14, -15.32, -11.6], ["Al", 7.67, -13.77, -10.0], ["Al", 7.65, -13.78, -4.39], ["Al", -4.6, -10.69, -7.19], ["Al", -4.6, -10.72, -9.98], ["Al", -4.61, -10.7, -4.4], ["Al", -3.07, -12.24, -0.02], ["Al", -3.06, -12.25, -2.8], ["Al", -3.07, -12.29, -11.59], ["Al", -1.55, -10.71, -9.96], ["Al", -1.52, -10.72, -4.41], ["Al", -0.01, -12.23, -14.34], ["Al", 0.05, -12.29, -2.74], ["Al", -0.01, -12.26, -11.57], ["Al", 1.53, -10.71, -7.23], ["Al", 1.54, -10.72, -10.0], ["Al", 1.55, -10.77, -4.41], ["Al", 3.08, -12.24, -14.33], ["Al", 3.02, -12.3, -2.72], ["Al", 3.07, -12.25, -11.59], ["Al", 4.59, -10.69, -7.21], ["Al", 4.57, -10.67, -10.02], ["Al", 4.54, -10.7, -4.37], ["Al", 6.12, -12.25, -0.02], ["Al", 6.09, -12.26, -2.79], ["Al", 6.12, -12.24, -11.6], ["Al", 7.71, -10.67, -9.94], ["Al", 7.66, -10.73, -4.39], ["Al", -3.07, -9.19, -0.01], ["Al", -3.07, -9.19, -2.78], ["Al", -3.07, -9.18, -11.6], ["Al", -1.51, -7.69, -7.19], ["Al", -1.5, -7.67, -10.02], ["Al", -1.49, -7.69, -4.36], ["Al", 0.0, -9.18, -14.36], ["Al", 0.03, -9.21, -2.77], ["Al", 0.01, -9.18, -11.6], ["Al", 1.52, -7.64, -7.19], ["Al", 1.53, -7.62, -9.99], ["Al", 1.55, -7.65, -4.39], ["Al", 3.07, -9.18, -14.37], ["Al", 3.05, -9.19, -2.77], ["Al", 3.06, -9.16, -11.61], ["Al", 4.61, -7.66, -7.18], ["Al", 4.61, -7.66, -9.98], ["Al", 4.6, -7.66, -4.4], ["Al", 6.12, -9.19, -0.03], ["Al", 6.13, -9.19, -2.79], ["Al", 6.18, -9.18, -11.61], ["Al", 7.65, -7.67, -7.16], ["Al", 7.7, -7.71, -9.92], ["Al", 7.66, -7.66, -4.4], ["Al", 9.2, -9.19, -0.05], ["Al", 9.2, -9.18, -2.8], ["Al", 10.74, -7.65, -7.15], ["Al", 10.72, -7.7, -9.93], ["Al", 10.74, -7.65, -4.39], ["Al", -3.06, -6.13, -0.02], ["Al", -3.05, -6.13, -2.79], ["Al", 9.23, -12.2, -11.6], ["Al", -1.51, -4.6, -7.15], ["Al", -1.53, -4.52, -9.97], ["Al", -1.5, -4.57, -4.35], ["Al", -0.01, -6.14, -0.03], ["Al", 0.02, -6.13, -2.78], ["Al", 0.0, -6.09, -11.61], ["Al", 1.53, -4.6, -7.15], ["Al", 1.56, -4.55, -9.92], ["Al", 1.54, -4.59, -4.39], ["Al", 3.08, -6.12, -0.03], ["Al", 3.08, -6.11, -2.79], ["Al", 3.07, -6.08, -11.6], ["Al", 4.61, -4.61, -7.17], ["Al", 4.56, -4.56, -9.94], ["Al", 4.62, -4.58, -4.4], ["Al", 6.13, -6.13, -0.03], ["Al", 6.14, -6.12, -2.8], ["Al", 6.13, -6.14, -11.59], ["Al", 7.66, -4.62, -7.21], ["Al", 7.67, -4.62, -9.98], ["Al", 7.67, -4.56, -4.41], ["Al", 9.21, -6.12, -0.02], ["Al", 9.2, -6.12, -2.8], ["Al", 9.2, -6.19, -11.6], ["Al", 0.0, -3.06, -0.05], ["Al", 0.01, -3.05, -2.78], ["Al", 0.02, -3.05, -11.6], ["Al", 1.53, -1.51, -7.15], ["Al", 1.56, -1.58, -9.94], ["Al", 1.53, -1.52, -4.38], ["Al", 3.08, -3.06, -0.04], ["Al", 3.08, -3.05, -2.8], ["Al", 6.14, -3.08, -14.36], ["Al", 0.04, -15.27, -2.75], ["Al", 6.1, -3.08, -11.58], ["Al", 6.13, -18.34, -0.04], ["Al", 6.13, -18.36, -2.79], ["Al", 0.01, -0.02, -11.6], ["Ru", 4.6, -16.88, -12.85], ["Ru", 4.58, -16.83, -1.53], ["Ru", -1.56, -13.8, -12.88], ["Ru", -1.53, -13.77, -1.49], ["Ru", 1.55, -13.76, -4.25], ["Ru", 1.52, -13.8, -12.81], ["Ru", 1.53, -13.78, -1.36], ["Ru", 3.05, -15.32, -5.74], ["Ru", 3.08, -15.35, -8.72], ["Ru", 4.6, -13.79, -12.84], ["Ru", 4.59, -13.79, -1.49], ["Ru", 6.13, -15.27, -5.69], ["Ru", 6.16, -15.27, -8.7], ["Ru", 7.65, -13.58, -7.18], ["Ru", 7.67, -13.76, -12.85], ["Ru", 7.66, -13.78, -1.53], ["Ru", -4.6, -10.73, -12.85], ["Ru", -4.6, -10.71, -1.53], ["Ru", -3.06, -12.23, -5.65], ["Ru", -3.07, -12.23, -8.68], ["Ru", -1.51, -10.74, -7.17], ["Ru", -1.54, -10.72, -12.85], ["Ru", -1.52, -10.72, -1.53], ["Ru", 0.02, -12.25, -5.74], ["Ru", -0.01, -12.25, -8.73], ["Ru", 1.53, -10.71, -12.84], ["Ru", 1.53, -10.72, -1.48], ["Ru", 3.07, -12.26, -5.75], ["Ru", 3.09, -12.25, -8.74], ["Ru", 4.61, -10.7, -12.86], ["Ru", 4.58, -10.73, -1.53], ["Ru", 6.06, -12.26, -5.63], ["Ru", 6.11, -12.24, -8.76], ["Ru", 7.67, -10.92, -7.16], ["Ru", 7.69, -10.71, -12.9], ["Ru", 7.66, -10.74, -1.54], ["Ru", -3.07, -9.15, -5.7], ["Ru", -3.08, -9.14, -8.69], ["Ru", -1.53, -7.64, -12.85], ["Ru", -1.53, -7.67, -1.53], ["Ru", 0.02, -9.2, -5.66], ["Ru", 0.0, -9.19, -8.72], ["Ru", 1.54, -7.62, -12.86], ["Ru", 1.54, -7.66, -1.51], ["Ru", 3.05, -9.19, -5.68], ["Ru", 3.06, -9.16, -8.72], ["Ru", 4.61, -7.64, -12.86], ["Ru", 4.6, -7.66, -1.53], ["Ru", 6.14, -9.24, -5.68], ["Ru", 6.14, -9.23, -8.66], ["Ru", 7.68, -7.67, -12.92], ["Ru", 7.66, -7.65, -1.53], ["Ru", 9.21, -9.15, -11.44], ["Ru", 9.19, -9.23, -5.66], ["Ru", 9.19, -9.24, -8.55], ["Ru", 10.75, -7.68, -12.92], ["Ru", 10.74, -7.64, -1.53], ["Ru", -3.03, -6.14, -5.62], ["Ru", -3.03, -6.13, -8.73], ["Ru", -1.52, -4.56, -12.9], ["Ru", -1.53, -4.6, -1.53], ["Ru", -0.01, -6.14, -5.66], ["Ru", -0.01, -6.1, -8.73], ["Ru", 1.54, -4.57, -12.92], ["Ru", 1.54, -4.59, -1.52], ["Ru", 3.07, -6.12, -5.66], ["Ru", 3.07, -6.12, -8.68], ["Ru", 4.59, -4.58, -12.9], ["Ru", 4.62, -4.59, -1.53], ["Ru", 6.14, -6.13, -5.67], ["Ru", 6.13, -6.15, -8.73], ["Ru", 7.66, -4.63, -12.84], ["Ru", 7.67, -4.6, -1.5], ["Ru", 9.21, -6.12, -5.66], ["Ru", 9.21, -6.16, -8.69], ["Ru", 0.0, -3.05, -5.65], ["Ru", 0.0, -3.06, -8.65], ["Ru", 1.53, -1.54, -12.91], ["Ru", 1.54, -1.51, -1.53], ["Ru", 3.03, -3.08, -11.44], ["Ru", 3.08, -3.04, -5.63], ["Ru", 3.06, -3.05, -8.57], ["Ru", 0.02, -15.3, -5.72], ["Ru", 6.14, -3.07, -8.7], ["Ru", 6.14, -18.35, -5.66], ["Ru", 0.01, -0.01, -8.72]]}, "notes_on_the_results": {"doubts": ["In PBEsol, r²SCAN and LDA the cells differ so much that the value is over 15% unsure."]}, "run_times": ["relaxations with the learned potential PET-MAD, and not DFT, 4 runs (200 atoms): 21 to 26 s each on 4 vCPUs (AMD EPYC, Intel Xeon).", "PBEsol relaxation, in VASP, 4 runs (200 atoms): 386 to 2,985 s each on 32 vCPUs (AMD EPYC, Intel Xeon).", "r²SCAN single point with optical matrix elements, in VASP, 6 runs (200 atoms): 910 to 12,415 s each on 32 vCPUs (AMD EPYC).", "PBEsol single point with optical matrix elements, in VASP, 6 runs (200 atoms): 976 to 5,123 s each on 32 vCPUs (AMD EPYC, Intel Xeon).", "LDA single point with optical matrix elements, in VASP, 6 runs (200 atoms): 733 to 4,741 s each on 32 vCPUs (AMD EPYC)."]}